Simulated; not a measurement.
{"formula": "Ni2Se2BrCl", "space_group": "Pmm2", "property": "electric field gradients and quadrupole couplings", "method": {"name": "r²SCAN+rVV10", "program": "our DFT code", "known_error": "In our tests on 74 crystals, none a known magnet or with a U, 83 quadrupole couplings lay typically 10% from the measured ones, but small ones can be far off, and in four salts with nearly degenerate d orbitals Fe's Mössbauer splittings were mostly 1.6 to 3 times too large."}, "notes": ["The gradients are for atoms at rest. Vzz is the tensor's principal value of largest size. A coupling is the size of eQVzz/h, for the isotope's tabulated quadrupole moment Q (Stone, IAEA, INDC(NDS)-0833, 2021). A site's number counts its element's sites in the structure's order.", "The gradients are those of the magnetic state, whose order, uneven filling of the orbitals or slight distortion can give a site a gradient or an asymmetry that the structure's symmetry forbids. Where it makes a site's atoms differ, the largest is given. An NQR line leaves out the hyperfine field of that order, which would split it.", "The remaining notes are on the crystal's structure and ground state.", "Without a U, r²SCAN+rVV10 can turn an insulating oxide or halide with moments into a metal.", "r²SCAN+rVV10 can give a metal moments that are too large, or that the real one lacks, and can choose the wrong order."], "caution": "Some of these results are doubtful; see the notes after them.", "values": {"sites": {"Ni1": {"Vzz_1e21_V_per_m2": -5.2, "asymmetry": 0.03, "isotope": "61Ni", "quadrupole_coupling_size_MHz": 20.4, "highest_NQR_line_MHz": 10.2}, "Ni2": {"Vzz_1e21_V_per_m2": -4.32, "asymmetry": 0.02, "isotope": "61Ni", "quadrupole_coupling_size_MHz": 16.9, "highest_NQR_line_MHz": 8.47}, "Se1": {"Vzz_1e21_V_per_m2": 6.28, "asymmetry": 0.8}, "Se2": {"Vzz_1e21_V_per_m2": 7.37, "asymmetry": 0.46}, "Br": {"Vzz_1e21_V_per_m2": -31.5, "asymmetry": 0.28, "isotope": "79Br", "quadrupole_coupling_size_MHz": 235, "highest_NQR_line_MHz": 119}, "Cl": {"Vzz_1e21_V_per_m2": -14.3, "asymmetry": 0.02, "Vzz_axis": "along b", "isotope": "35Cl", "quadrupole_coupling_size_MHz": 28.3, "highest_NQR_line_MHz": 14.1}}}, "structure": {"cell": {"a": 3.371, "b": 5.071, "c": 7.061}, "sites": [["Ni", "1a", 0, 0, 0], ["Ni", "1d", 0.5, 0.5, 0.2609], ["Se", "1b", 0, 0.5, 0.0317], ["Se", "1c", 0.5, 0, 0.2296], ["Br", "1b", 0, 0.5, 0.5002], ["Cl", "1c", 0.5, 0, 0.7835]], "relaxed_in": "r²SCAN+rVV10", "starting_structure": "a calculated one, made by putting other elements into a structure from the Materials Project or the Crystallography Open Database and relaxing it with the learned potential PET-OMat"}, "ground_state": {"method": "r²SCAN+rVV10", "program": "our DFT code", "energy_above_hull_meV_per_atom": 109, "magnetic_order": "antiferromagnetic"}, "notes_on_the_results": {"notes": ["By Löwdin's projections, Cl's p orbital along the axis of Vzz holds 1.96 electrons, and the two across it 1.74 each on average. These counts move charge from anions to cations, so they compare only between sites with like neighbours, and to about 0.03 electron. In our tests such counts followed large changes of a gradient, but not always those of about 10%.", "The gradient at Ni1 and Ni2 is less sure than the known error says. In our repeats of gradients over 0.3 × 10²¹ V/m² that passed our other checks, our DFT code's and VASP's sizes differed by over a quarter at 17 of 48 sites of Ni and 12 of 44 of Ir, against 4% of all others.", "At Ni1, Ni2, Se1, Se2 and Br, a coarser mesh of k-points may change the gradient by up to a quarter, or by 0.04 × 10²¹ V/m² where it is small."]}, "run_times": {"this_property": ["Our DFT code, r²SCAN+rVV10 single point with electric field gradients, 2 runs (12 atoms, spin-polarised): 71 s (384 k-points) and 2.5 min (880 k-points) on 16 vCPUs (AMD EPYC).", "Our DFT code, r²SCAN+rVV10 single point (12 atoms, 384 k-points, spin-polarised): 1.9 min on 16 vCPUs (Intel Xeon).", "Together these used 90 vCPU-minutes."]}}